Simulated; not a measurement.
{"molecule": "RuH2F2", "what": "How difluorodihydridoruthenium ionises, takes up an electron and breaks into ions, in the gas", "formula": "H2F2Ru", "about": "Each species is calculated as one molecule in vacuum, in its lowest form found. Molecules are chosen to fill series, and some have never been made.", "series": ["The ions of MH2F2, in the gas", "The ions of RuHₙF2, in the gas", "The ions of RuH₄₋ₙFₙ, in the gas", "The ions of RuH2Fₙ, in the gas", "Ions by the loss of H from MH2F2, in the gas", "Ions by the loss of H from RuH₄₋ₙFₙ, in the gas", "Ions by the loss of H from RuH2Fₙ, in the gas", "Ions by the loss of F from MH2F2, in the gas", "Ions by the loss of F from RuHₙF2, in the gas", "Ions by the loss of F from RuH₄₋ₙFₙ, in the gas"], "method": {"program": "PySCF 2.15.1, with density fitting. Our own code converges most of its orbitals, by direct minimisation, moves the atoms, and does some of its sums in a faster order.", "structures": "Relaxed in ωB97X-D3(BJ) and def2-TZVP (def2-SVP on C and H past 12 atoms), with core potentials beyond Kr, and with diffuse s and p functions for an anion. Differences of its forces gave the harmonic vibrations. Hirshfeld's charges and spins rest on spherical, spin-restricted Hartree–Fock atoms in their ground configurations, with fractional fillings.", "search": "A neutral's shapes, conformers and spins were searched with the learned potential OrbMol-v2, and then with DFT. Each ion was relaxed in its likely spins, first in def2-SVP, from the neutral's structure, from forms that the potential proposed and, with up to 8 atoms, from stretched and bent ones. It's the lowest form that any start reached, even if its bonds changed. Other isomers weren't searched for, and may lie lower.", "energies": "Differences of single points on those structures, with all electrons and scalar relativity (X2C), in x2c-TZVPPall with diffuse s, p and d functions (on H, x2c-TZVPall with a diffuse s). Each electronic state is the lowest found in ωB97X-D3(BJ), and the other methods start from it. Open shells are unrestricted, and so is a singlet where that was found to lower it. The main method is ωB97M-V, whose VV10 term is added after convergence, and B2GP-PLYP is a double hybrid. Each species has the spin that is lowest in ωB97M-V, unless all three other functionals put another lower. PBE0, and r²SCAN more so, tend to spread a hole or an extra electron too widely, which makes such ions too stable. An anion counts only if it holds its electron, in ωB97M-V and at its own structure, since the energy of one that doesn't depends on the basis.", "CCSD(T)": "On BHandHLYP's determinant of the same state, in x2c-QZVPPall with diffuse s to f functions (on H, x2c-TZVPPall with diffuse s and p). The empty orbitals are cut to the natural ones with fillings over about 10⁻⁴, and MP2 adds the rest. The valence is correlated, with the outer core of groups 1 to 12 and the filled d shell of groups 13 and 14. It isn't extrapolated to a complete basis.", "shared_terms": "Every method's value includes the same spin–orbit shift, from two-component X2C with Boettger's screening, in a split-valence basis, with 30% exact and 70% non-collinear Slater exchange, whose spin part is scaled where a transition metal's spin would otherwise change. In tests that scaling itself lowered a state by up to 0.14 eV (2% of an ionisation energy), and which states had it isn't recorded. The shift can also miss much of a degenerate level's lowering, which matters most in small radicals of heavy metals. Adiabatic values and thresholds are for 0 K, with the same unscaled zero-point energies. Vertical ones have none. An affinity is positive where the anion lies below the neutral.", "neutrals_whose_search_was_refined_in_PBE0-D3(BJ)_in_dft": ["RuHF2"]}, "checks_against_measurements": ["On 24 measured vertical ionisation energies of transition metals' compounds (d⁰ and d¹⁰ halides and oxides, metallocenes and two carbonyls), ωB97M-V is off by a mean of 0.22 eV (2.3%), which passes the limit of 5% that was set beforehand, as do its trends. It had no case like this one, so this counts as unchecked.", "On 23 measured adiabatic ionisation energies of transition metals' compounds (small oxides, carbonyls, Cp compounds and three monofluorides), ωB97M-V is off by a mean of 0.22 eV (2.9%), which passes the limit of 5% that was set beforehand, as do its trends. It had no case like this one, so this counts as unchecked.", "On 36 measured adiabatic electron affinities of transition metals' compounds (mostly oxides and carbonyls, with only two halides), ωB97M-V is off by a mean of 0.20 eV (9.8%), which passes the limit of 12% that was set beforehand, as do its trends. It had no case like this one, so this counts as unchecked.", "On 14 measured vertical detachment energies (two thirds of them of metal halides' closed-shell anions), ωB97M-V is off by a mean of 0.13 eV (2.7%), but that is too few to judge. It gave no value for 1 more. Its mean signed error is -2.0%, and its largest is 0.22 eV. Its differences between related molecules are 17% off, and 5 of the 5 that are clearly not zero have the right sign. The other methods' mean errors are PBE0-D3(BJ) 11.1% on 14, r²SCAN-D4 15.0% on 14, B2GP-PLYP-D3(BJ) 5.4% on 14, CCSD(T) 1.2% on 14.", "On 16 measured thresholds of dissociative ionisation (of halomethanes, three hydrides and three carbonyls), ωB97M-V is off by a mean of 0.25 eV (2.1%), which passes the limit of 3% that was set beforehand, as do its trends. It had no case like this one, so this counts as unchecked.", "Vertical affinities and the other thresholds have no check of their own."], "check_of_the_search": "120 of these molecules, of up to 25 atoms, were drawn at random and calculated again from other starts, with twice the search. Of 63 main-group ones, 59 kept their ionisation energies and adiabatic affinity within 0.05 eV (about 0.5% of an ionisation energy), and in 1 a value changed by over 0.2 eV or only one search found the ion. Of 57 with a transition metal, 54 kept their ionisation energies and adiabatic affinity within 0.05 eV (about 0.5% of an ionisation energy), and in none a value changed by over 0.2 eV or only one search found the ion.", "check_in_a_second_code": "Psi4 1.11 repeated ωB97M-V's single points for 56 small molecules drawn at random, from its own first guess and with no search for the electronic state. Of 99 adiabatic ionisation energies and affinities, 88 agree within 0.02 eV (about 0.2% of an ionisation energy, or 1% of an affinity), and 9 differ by over 0.1 eV. In 8 of those Psi4's total energies are the higher, as they would be if it stopped in a higher state. The median difference is 0.3 meV. ", "doubts": ["Some of these results are doubtful; see the notes after them."], "ionisation": {"vertical_ionisation_energy": {"eV": {"ωB97M-V": 10.94, "PBE0-D3(BJ)": 10.77, "r²SCAN-D4": 10.53, "B2GP-PLYP-D3(BJ)": 10.85, "CCSD(T)": 10.88}, "agreement": "They agree on its sign, and span 0.41 eV (4% of ωB97M-V's).", "of_which_eV": {"spin–orbit": -0.01}}, "adiabatic_ionisation_energy": {"the_ion_is": "rearranged", "eV": {"ωB97M-V": 9.01, "PBE0-D3(BJ)": 9.06, "r²SCAN-D4": 9.33, "B2GP-PLYP-D3(BJ)": 9.06, "CCSD(T)": 9.05}, "agreement": "They agree on its sign, and span 0.32 eV (4% of ωB97M-V's).", "of_which_eV": {"zero-point": 0.03, "spin–orbit": -0.01}}, "the_ion's_relaxation_from_the_neutral's_structure_in_ωB97M-V_eV": -1.96, "the_orbital_that_is_emptied_in_ωB97M-V": {"percent_on": {"Ru 4d": 97}, "rms_radius_Å": 1.0, "without_that_electron_it_is_a": "quartet"}, "notes": ["RuH2F2⁺ has 1 stretched or broken Ru–H bond (2.89 Å) and 1 new F–H contact at a bonding distance (0.94 Å).", "A spectrum is unlikely to show the adiabatic value, since that form is so unlike the neutral, and a barrier may lie between them."]}, "attachment": {"vertical_electron_affinity": {"eV": {"ωB97M-V": 1.55, "PBE0-D3(BJ)": 1.38, "r²SCAN-D4": 1.18, "B2GP-PLYP-D3(BJ)": 1.46, "CCSD(T)": 1.49}, "agreement": "They agree on its sign, and span 0.37 eV (24% of ωB97M-V's).", "of_which_eV": {"spin–orbit": 0.07}}, "adiabatic_electron_affinity": {"eV": {"ωB97M-V": 2.09, "PBE0-D3(BJ)": 1.86, "r²SCAN-D4": 1.71, "B2GP-PLYP-D3(BJ)": 1.94, "CCSD(T)": 1.98}, "agreement": "They agree on its sign, and span 0.38 eV (18% of ωB97M-V's).", "of_which_eV": {"zero-point": 0.07, "spin–orbit": 0.02}}, "anion's_vertical_detachment_energy": {"eV": {"ωB97M-V": 2.58, "PBE0-D3(BJ)": 2.38, "r²SCAN-D4": 2.16, "B2GP-PLYP-D3(BJ)": 2.46, "CCSD(T)": 2.46}, "agreement": "They agree on its sign, and span 0.42 eV (16% of ωB97M-V's).", "of_which_eV": {"spin–orbit": 0.02}}, "the_ion's_relaxation_from_the_neutral's_structure_in_ωB97M-V_eV": -0.53, "the_extra_electron's_orbital_in_the_relaxed_anion_in_ωB97M-V": {"percent_on": {"Ru 4d": 85, "F 2p": 14}, "rms_radius_Å": 1.2, "without_that_electron_it_is_a": "triplet"}}, "breaking": {"a_threshold_is": "The least energy that an electron has to bring, for two parts at rest in their lowest forms. An ion can appear later than that, since no barrier or rate of breaking is calculated, and attachment happens only at the molecule's resonances, which aren't calculated either. A negative threshold means that the step gives out energy. To break a bond into neutrals or an ion pair, an electron usually has to excite the molecule first, which can take several eV more than the energy given. Only the breaks that are listed were calculated, and another, such as one within a ligand or the loss of H2 or HX, may need less.", "breaks": [{"parts": [{"species": "RuHF2", "name": "difluorohydridoruthenium", "spins": {"RuHF2": "quartet", "RuHF2⁺": "triplet", "RuHF2⁻": "triplet"}, "in_ωB97M-V_eV": {"adiabatic ionisation energy": 10.57, "adiabatic electron affinity": 2.02}}, {"species": "H", "name": "hydrogen atom", "spins": {"H": "doublet", "H⁺": "singlet", "H⁻": "singlet"}, "in_ωB97M-V_eV": {"adiabatic ionisation energy": 13.45, "adiabatic electron affinity": 0.76}}], "thresholds": [{"bond dissociation energy at 0 K": "RuH2F2 → RuHF2 + H", "eV": {"ωB97M-V": 2.37, "PBE0-D3(BJ)": 2.32, "r²SCAN-D4": 2.51, "B2GP-PLYP-D3(BJ)": 2.35, "CCSD(T)": 2.41}, "agreement": "They agree on its sign, and span 0.19 eV (8% of ωB97M-V's).", "of_which_eV": {"zero-point": -0.24, "spin–orbit": -0.01}}, {"dissociative ionisation": "e⁻ + RuH2F2 → RuHF2⁺ + H + 2 e⁻", "eV": {"ωB97M-V": 12.94, "PBE0-D3(BJ)": 12.86, "r²SCAN-D4": 12.84, "B2GP-PLYP-D3(BJ)": 12.92, "CCSD(T)": 13.06}, "agreement": "They agree on its sign, and span 0.22 eV (2% of ωB97M-V's).", "of_which_eV": {"zero-point": -0.2, "spin–orbit": -0.03}, "dissociation_energy_of_RuH2F2⁺_into_these_in_ωB97M-V_eV": 3.94}, {"dissociative ionisation": "e⁻ + RuH2F2 → RuHF2 + H⁺ + 2 e⁻", "eV": {"ωB97M-V": 15.82, "PBE0-D3(BJ)": 15.96, "r²SCAN-D4": 16.12, "B2GP-PLYP-D3(BJ)": 15.92, "CCSD(T)": 16.01}, "agreement": "They agree on its sign, and span 0.30 eV (2% of ωB97M-V's).", "of_which_eV": {"zero-point": -0.24, "spin–orbit": -0.01}, "dissociation_energy_of_RuH2F2⁺_into_these_in_ωB97M-V_eV": 6.82}, {"dissociative attachment": "e⁻ + RuH2F2 → RuHF2⁻ + H", "eV": {"ωB97M-V": 0.35, "PBE0-D3(BJ)": 0.47, "r²SCAN-D4": 0.69, "B2GP-PLYP-D3(BJ)": 0.4, "CCSD(T)": 0.42}, "agreement": "They agree on its sign, and span 0.34 eV (97% of ωB97M-V's).", "of_which_eV": {"zero-point": -0.27, "spin–orbit": -0.01}, "dissociation_energy_of_RuH2F2⁻_into_these_in_ωB97M-V_eV": 2.44}, {"dissociative attachment": "e⁻ + RuH2F2 → RuHF2 + H⁻", "eV": {"ωB97M-V": 1.61, "PBE0-D3(BJ)": 1.73, "r²SCAN-D4": 1.83, "B2GP-PLYP-D3(BJ)": 1.84, "CCSD(T)": 1.69}, "agreement": "They agree on its sign, and span 0.23 eV (14% of ωB97M-V's).", "of_which_eV": {"zero-point": -0.24, "spin–orbit": -0.01}, "dissociation_energy_of_RuH2F2⁻_into_these_in_ωB97M-V_eV": 3.7}, {"ion pair": "e⁻ + RuH2F2 → RuHF2⁺ + H⁻ + e⁻", "eV": {"ωB97M-V": 12.18, "PBE0-D3(BJ)": 12.27, "r²SCAN-D4": 12.16, "B2GP-PLYP-D3(BJ)": 12.41, "CCSD(T)": 12.34}, "agreement": "They agree on its sign, and span 0.25 eV (2% of ωB97M-V's).", "of_which_eV": {"zero-point": -0.2, "spin–orbit": -0.03}}]}, {"parts": [{"species": "RuH2F", "name": "fluorodihydridoruthenium", "spins": {"RuH2F": "doublet", "RuH2F⁺": "quintet", "RuH2F⁻": "triplet"}, "in_ωB97M-V_eV": {"adiabatic ionisation energy, to RuH2F⁺ (rearranged)": 8.35, "adiabatic electron affinity": 2.07}, "notes": ["RuH2F⁺ has 1 new H–H contact at a bonding distance (0.77 Å).", "In the search's def2-SVP, the lowest form with the neutral's bonds is a triplet 0.6 eV higher, which may not be a minimum."]}, {"species": "F", "name": "fluorine atom", "spins": {"F": "doublet", "F⁺": "triplet", "F⁻": "singlet"}, "in_ωB97M-V_eV": {"adiabatic ionisation energy": 17.43, "adiabatic electron affinity": 3.34}}], "thresholds": [{"bond dissociation energy at 0 K": "RuH2F2 → RuH2F + F", "eV": {"ωB97M-V": 4.72, "PBE0-D3(BJ)": 4.81, "r²SCAN-D4": 5.1, "B2GP-PLYP-D3(BJ)": 4.86, "CCSD(T)": 4.91}, "agreement": "They agree on its sign, and span 0.38 eV (8% of ωB97M-V's).", "of_which_eV": {"zero-point": -0.09, "spin–orbit": -0.07}}, {"dissociative ionisation": "e⁻ + RuH2F2 → RuH2F⁺ (rearranged) + F + 2 e⁻", "eV": {"ωB97M-V": 13.07, "PBE0-D3(BJ)": 13.09, "r²SCAN-D4": 13.56, "B2GP-PLYP-D3(BJ)": 13.05, "CCSD(T)": 13.15}, "agreement": "They agree on its sign, and span 0.51 eV (4% of ωB97M-V's).", "of_which_eV": {"zero-point": -0.11, "spin–orbit": -0.04}, "dissociation_energy_of_RuH2F2⁺_into_these_in_ωB97M-V_eV": 4.06}, {"dissociative ionisation": "e⁻ + RuH2F2 → RuH2F + F⁺ + 2 e⁻", "eV": {"ωB97M-V": 22.15, "PBE0-D3(BJ)": 22.24, "r²SCAN-D4": 22.63, "B2GP-PLYP-D3(BJ)": 22.23, "CCSD(T)": 22.24}, "agreement": "They agree on its sign, and span 0.48 eV (2% of ωB97M-V's).", "of_which_eV": {"zero-point": -0.09, "spin–orbit": -0.06}, "dissociation_energy_of_RuH2F2⁺_into_these_in_ωB97M-V_eV": 13.14}, {"dissociative attachment": "e⁻ + RuH2F2 → RuH2F⁻ + F", "eV": {"ωB97M-V": 2.65, "PBE0-D3(BJ)": 2.79, "r²SCAN-D4": 3.08, "B2GP-PLYP-D3(BJ)": 2.69, "CCSD(T)": 2.72}, "agreement": "They agree on its sign, and span 0.43 eV (16% of ωB97M-V's).", "of_which_eV": {"zero-point": -0.17, "spin–orbit": -0.04}, "dissociation_energy_of_RuH2F2⁻_into_these_in_ωB97M-V_eV": 4.74}, {"dissociative attachment": "e⁻ + RuH2F2 → RuH2F + F⁻", "eV": {"ωB97M-V": 1.39, "PBE0-D3(BJ)": 1.59, "r²SCAN-D4": 1.82, "B2GP-PLYP-D3(BJ)": 1.51, "CCSD(T)": 1.57}, "agreement": "They agree on its sign, and span 0.43 eV (31% of ωB97M-V's).", "of_which_eV": {"zero-point": -0.09, "spin–orbit": -0.06}, "dissociation_energy_of_RuH2F2⁻_into_these_in_ωB97M-V_eV": 3.48}, {"ion pair": "e⁻ + RuH2F2 → RuH2F⁺ (rearranged) + F⁻ + e⁻", "eV": {"ωB97M-V": 9.73, "PBE0-D3(BJ)": 9.87, "r²SCAN-D4": 10.27, "B2GP-PLYP-D3(BJ)": 9.69, "CCSD(T)": 9.81}, "agreement": "They agree on its sign, and span 0.58 eV (6% of ωB97M-V's).", "of_which_eV": {"zero-point": -0.11, "spin–orbit": -0.04}}]}], "notes": ["In ωB97M-V the lowest dissociative ionisation here is e⁻ + RuH2F2 → RuHF2⁺ + H + 2 e⁻, at 12.94 eV. It's the lowest in the other methods too.", "In ωB97M-V the lowest dissociative attachment here is e⁻ + RuH2F2 → RuHF2⁻ + H, at 0.35 eV. It's the lowest in the other methods too."]}, "structures": [{"species": "RuH2F2", "spin": "triplet", "⟨S²⟩_in_ωB97M-V": 2.01, "spins_relaxed": ["singlet", "triplet", "quintet"], "electronic_energies_of_other_low_spins_over_this_one_eV": {"singlet": {"ωB97M-V": 0.39, "PBE0-D3(BJ)": 0.39, "r²SCAN-D4": 0.4, "B2GP-PLYP-D3(BJ)": 0.43, "note": "This is a mixture of spins (⟨S²⟩ is 1.00 in ωB97M-V), so the pure singlet's gap may differ much. It's probably about twice as large."}}, "starts_relaxed": {"by the learned potential": 42, "by DFT": 17}, "in_ωB97X-D3(BJ)": {"parts": [{"part": "Ru", "count": 1, "Hirshfeld_charge_e": 0.6, "Hirshfeld_spin": 1.64}, {"part": "H", "count": 2, "distances_Å": {"Ru–H": 1.538}, "Hirshfeld_charge_e": -0.02, "Hirshfeld_spin": -0.01}, {"part": "F", "count": 2, "distances_Å": {"Ru–F": 1.842}, "Hirshfeld_charge_e": -0.28, "Hirshfeld_spin": 0.2}], "angles_degrees": {"F–Ru–F": [165], "F–Ru–H": [96], "H–Ru–H": [82]}, "zero_point_energy_eV": 0.518, "harmonic_wavenumbers_cm⁻¹": "185 215 584 622 671 706 767 2280 2322", "atoms_Å": "Ru 0.000 0.000 0.000; H -0.656 -0.942 -1.023; H -1.451 0.473 0.185; F -0.015 -1.201 1.396; F 0.464 1.300 -1.219"}}, {"species": "RuH2F2⁺", "spin": "quartet", "⟨S²⟩_in_ωB97M-V": 3.76, "spins_relaxed": ["doublet", "quartet"], "starts_relaxed": {"by the learned potential": 44, "by DFT": 11}, "in_ωB97X-D3(BJ)": {"parts": [{"part": "Ru", "count": 1, "Hirshfeld_charge_e": 0.86, "Hirshfeld_spin": 2.67}, {"part": "H", "count": 1, "distances_Å": {"Ru–H": 1.547}, "Hirshfeld_charge_e": 0.02, "Hirshfeld_spin": -0.01}, {"part": "H", "count": 1, "distances_Å": {"Ru–H": 2.89}, "Hirshfeld_charge_e": 0.32, "Hirshfeld_spin": 0.0}, {"part": "F", "count": 1, "distances_Å": {"Ru–F": 2.145}, "Hirshfeld_charge_e": -0.06, "Hirshfeld_spin": 0.04}, {"part": "F", "count": 1, "distances_Å": {"Ru–F": 1.781}, "Hirshfeld_charge_e": -0.15, "Hirshfeld_spin": 0.3}], "angles_degrees": {"F–Ru–F": [175], "F–Ru–H": [13, 92, 93, 172], "H–Ru–H": [79]}, "zero_point_energy_eV": 0.544, "harmonic_wavenumbers_cm⁻¹": "116 140 184 329 471 671 766 2226 3876", "atoms_Å": "Ru 0.000 0.000 0.000; H 0.297 -1.512 -0.138; H -1.860 -1.120 1.907; F -1.502 -0.359 1.489; F 1.218 0.443 -1.222"}}, {"species": "RuH2F2⁻", "spin": "doublet", "⟨S²⟩_in_ωB97M-V": 0.75, "spins_relaxed": ["doublet", "quartet", "sextet"], "electronic_energies_of_other_low_spins_over_this_one_eV": {"quartet": {"ωB97M-V": 0.34, "PBE0-D3(BJ)": 0.24, "r²SCAN-D4": 0.15, "B2GP-PLYP-D3(BJ)": 0.28}}, "starts_relaxed": {"by the learned potential": 30, "by DFT": 16}, "in_ωB97X-D3(BJ)": {"parts": [{"part": "Ru", "count": 1, "Hirshfeld_charge_e": 0.2, "Hirshfeld_spin": 0.89}, {"part": "H", "count": 2, "distances_Å": {"Ru–H": 1.563}, "Hirshfeld_charge_e": -0.14, "Hirshfeld_spin": 0.0}, {"part": "F", "count": 2, "distances_Å": {"Ru–F": 1.971}, "Hirshfeld_charge_e": -0.45, "Hirshfeld_spin": 0.06}], "angles_degrees": {"F–Ru–F": [152], "F–Ru–H": [99], "H–Ru–H": [96]}, "zero_point_energy_eV": 0.451, "harmonic_wavenumbers_cm⁻¹": "138 255 419 431 498 511 766 2086 2168", "atoms_Å": "Ru 0.000 0.000 0.000; H -0.508 -1.021 -1.068; H -1.400 0.615 0.323; F 0.179 -1.213 1.544; F 0.697 1.398 -1.203"}}], "notes_on_the_results": {"doubts": ["The methods disagree on the spin of RuH2F: in CCSD(T) the quartet, at the anion's structure, is 0.06 eV below the relaxed doublet that is given, in electronic energy.", "One start of RuH2F rearranged or fell apart, and ended 0.3 eV lower in the search's def2-SVP. The values are for the intact form."]}, "run_times": ["search over shapes, conformers and spins, with the learned potential OrbMol-v2, 2 runs (4 to 5 atoms): 15 to 30 s each on 4 vCPUs (AMD EPYC).", "ωB97X-D3(BJ) relaxations of a neutral species, with its vibrations, and its single points in four functionals and with spin–orbit coupling, and its ions at that structure, its Hartree–Fock orbitals and its dipole in small fields, in PySCF, 5 runs (1 to 5 atoms): 6 to 620 s each on 4 vCPUs (AMD EPYC, Intel Xeon).", "CCSD(T) in a quadruple-zeta basis, in PySCF, 15 runs (4 to 5 atoms): 129 to 503 s each on 8 vCPUs (AMD EPYC, Intel Xeon).", "search over the ions' shapes, conformers and spins, with the learned potential OrbMol-v2, 3 runs (4 to 5 atoms): 36 to 50 s each on 4 vCPUs (AMD EPYC).", "ωB97X-D3(BJ) relaxations of a cation, with its vibrations, and its single points in four functionals and with spin–orbit coupling, in PySCF, 5 runs (1 to 5 atoms): 4 to 573 s each on 4 vCPUs (AMD EPYC).", "ωB97X-D3(BJ) relaxations of an anion, with its vibrations, and its single points in four functionals and with spin–orbit coupling, in PySCF, 5 runs (1 to 5 atoms): 4 to 669 s each on 4 vCPUs (AMD EPYC, Intel Xeon).", "CCSD(T) in a quadruple-zeta basis, in PySCF, 6 runs (1 atoms): 4 to 8 s each on 4 vCPUs (AMD EPYC)."]}